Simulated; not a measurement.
{"title": "The residual resistivity of Ta2N (anti-CdI2 type) with Ru on sites of Ta, 12.1 for each 100 of all its sites, which is 18% of its Ta sites", "composition, at.%": {"Ta": 54.5, "N": 33.3, "Ru": 12.1}, "the perfect crystal": "Ta2N (anti-CdI2 type), P-3m1 (164)", "series": ["The residual resistivity of Ta2N (anti-CdI2 type) with Ru on sites of Ta", "The residual resistivity of Ta2N (anti-CdI2 type) with defects, about 12 for each 100 of all the crystal's sites", "The residual resistivity of nitrides with Ru on sites of the other element, about 12 for each 100 of all the crystal's sites"], "method": "The Kubo–Greenwood formula, summed by our own script on the levels and velocities of plane-wave PAW DFT in VASP 6.6.1, in r²SCAN, PBEsol and LDA, all on structures that PBEsol relaxed at 520 eV on 2×2×2 k-points. Each method has one self-consistent run on each cell, on 8 other inequivalent k-points, at 400 eV, with a Gaussian smearing of 0.1 eV and the PBE PAW datasets N, Ru and Ta. The runs have no spin, and no moments were tried. A periodic cell conducts perfectly by itself, so each one's conductivity, as a mean over directions, was summed with an added scattering rate η of 0.1 to 0.5 eV (a Lorentzian's half width), and fitted to 1/(ρ + aη) + cη. The result is the cells' mean ρ, and the extrapolation is our own. The atoms are at rest, so it leaves out phonons, as well as grain boundaries, surfaces, spin–orbit coupling and localisation beyond the cell.", "structures found by": "Three supercells of different shapes each had 132 Ta and 66 N sites. In each, 24 random Ta atoms were replaced by Ru. Each cell was shaken and relaxed on the learned potential PET-MAD, and PBEsol then relaxed its atoms and its cell. The disorder is frozen in, and wasn't annealed. We didn't calculate whether the crystal would hold so much, or would hold it in this form, so a real film may instead have other defects, clusters or a second phase.", "our tests": "We compared about 680 of our results with about 3 defects for each 100 sites, in PBEsol, with the dilute limit by another method and program, which they needn't match exactly. In hosts with ample carriers, about 530 defects with no spin gave a median of 0.99 times that limit, with four fifths between 0.78 and 1.22 times, and all between 0.3 and 2.5. Another 70 weak scatterers, whose limit is under 5 µΩ·cm, gave 0.8 to 2.3 times, and 34 that were run with spin 0.2 to 1.9. In semimetals and other hosts with few carriers, 46 gave 0.1 to 3.3 times. That leaves out the cases that we call unresolved and ten whose guests lay in another place, and no larger amount was compared. The functionals share these errors, so their spread is no bound on them.", "lab check": "This method narrowly passed its lab check on crystals. r²SCAN (or PBEsol, for three with moments) was off by a factor of 1.32 on average, where our limit for passing is 1.35, against the measured residual resistivities of 21 crystals with 2 to 26% of vacancies or solutes. It gave 0.6 to 1.3 times the measured value, but 3.5 times for one nitride whose perfect crystal is unstable. It put in the right order all ten pairs that differ only in amount, and whose measured values differ by over 20%. None had interstitials or exchanged atoms, and none was of NiAl, TiN, Ru, Mo, Rh or Ir.", "results": {"r²SCAN": {"the residual resistivity, in µΩ·cm": 154, "the same from each cell alone, µΩ·cm": [149, 153, 161], "the same from η of 0.2 to 0.6 eV, µΩ·cm": 153, "the same for the perfect crystal, which should give zero, µΩ·cm": 1.1, "states at the Fermi level, per eV and atom": 0.41, "the perfect crystal's states there": 0.37}, "PBEsol": {"the residual resistivity, in µΩ·cm": 149, "the same from each cell alone, µΩ·cm": [144, 148, 154], "the same from η of 0.2 to 0.6 eV, µΩ·cm": 147, "the same for the perfect crystal, which should give zero, µΩ·cm": 1.0, "states at the Fermi level, per eV and atom": 0.43, "the perfect crystal's states there": 0.37}, "LDA": {"the residual resistivity, in µΩ·cm": 148, "the same from each cell alone, µΩ·cm": [143, 147, 154], "the same from η of 0.2 to 0.6 eV, µΩ·cm": 146, "the same for the perfect crystal, which should give zero, µΩ·cm": 1.0, "states at the Fermi level, per eV and atom": 0.44, "the perfect crystal's states there": 0.38}}, "the methods' range, as % of their mean": 4, "the resistivity over the number of defects for each 100 of all the sites, µΩ·cm": {"r²SCAN": 13, "PBEsol": 12, "LDA": 12}, "each element's rough share of the states at the Fermi level within the atoms' spheres, in r²SCAN, %": {"Ta": 68, "N": 6, "Ru": 26}, "the relaxed cells, in PBEsol": {"density, g/cm³": 14.8, "the perfect crystal's density, g/cm³": 15.8, "swelling over the perfect crystal with as many sites, % by volume (unsure by 0.5 points or more)": -2.0, "the largest principal strain of any cell against the perfect crystal, at equal volumes, % (unsure by up to 2 points)": 2.1, "rms move of the atoms from their sites, Å": 0.17, "shortest and typical distance from an atom of the first element to the nearest of the second, Å": {"Ru–Ru": [2.64, 2.85], "Ru–N": [2.01, 2.16], "Ru–Ta": [2.42, 2.58], "N–N": [2.8, 2.96], "N–Ta": [1.97, 2.11], "Ta–Ta": [2.83, 2.92]}}, "the first cell": {"vectors, Å": [[6.059, -5.25, 9.761], [9.076, 10.5, 0.008], [-7.559, 7.879, 9.754]], "atoms, Å": [["N", 15.08, 5.24, 9.78], ["N", -1.6, 2.53, 4.91], ["N", -1.52, 2.6, 9.77], ["N", -1.49, 2.55, 14.65], ["N", -2.99, 5.22, 9.78], ["N", -3.03, 5.15, 14.57], ["N", -4.5, 7.84, 9.72], ["N", 4.51, -2.62, 9.79], ["N", 2.96, 0.01, 4.84], ["N", 3.03, 0.01, 9.77], ["N", 3.19, 0.04, 14.53], ["N", 1.5, 2.6, 4.89], ["N", 1.53, 2.6, 9.68], ["N", 1.55, 2.55, 14.66], ["N", 0.0, 5.21, 4.98], ["N", 0.01, 5.29, 9.66], ["N", 0.02, 5.25, 14.63], ["N", -1.45, 7.89, 9.75], ["N", -1.47, 7.92, 14.58], ["N", -2.99, 10.52, 9.78], ["N", 7.53, -2.61, 9.75], ["N", 6.04, -0.03, 9.7], ["N", 4.52, 2.63, 4.87], ["N", 4.58, 2.6, 9.74], ["N", 4.54, 2.59, 14.72], ["N", 2.99, 5.18, 4.79], ["N", 3.09, 5.28, 9.68], ["N", 3.03, 5.29, 14.62], ["N", 1.46, 7.9, 4.88], ["N", 1.59, 7.86, 9.61], ["N", 1.56, 7.92, 14.67], ["N", 0.08, 10.53, 9.73], ["N", -1.51, 13.16, 9.8], ["N", 9.06, 0.06, 9.79], ["N", 7.54, 2.65, 4.92], ["N", 7.5, 2.57, 9.7], ["N", 6.05, 5.34, 4.9], ["N", 6.1, 5.2, 9.67], ["N", 6.11, 5.28, 14.69], ["N", 4.52, 7.93, 4.82], ["N", 4.59, 7.9, 9.76], ["N", 4.54, 7.84, 14.77], ["N", 3.07, 10.44, 4.85], ["N", 3.16, 10.49, 9.49], ["N", 3.08, 10.47, 14.65], ["N", 1.52, 13.15, 9.68], ["N", -0.11, 15.81, 9.72], ["N", 10.53, 2.65, 9.76], ["N", 9.0, 5.38, 4.88], ["N", 9.29, 5.25, 9.54], ["N", 7.54, 7.88, 5.05], ["N", 7.62, 7.8, 9.75], ["N", 7.6, 7.87, 14.73], ["N", 6.08, 10.47, 4.81], ["N", 6.13, 10.45, 9.78], ["N", 6.11, 10.48, 14.72], ["N", 4.57, 12.96, 4.81], ["N", 4.55, 13.14, 9.77], ["N", 4.59, 13.12, 14.58], ["N", 3.06, 15.71, 9.75], ["N", 12.1, 5.25, 9.83], ["N", 10.59, 7.87, 4.93], ["N", 10.62, 7.96, 9.82], ["N", 9.07, 10.43, 4.91], ["N", 9.1, 10.51, 9.76], ["N", 9.07, 10.45, 14.66], ["Ru", 1.25, 1.06, 3.41], ["Ru", 4.55, -0.89, 6.05], ["Ru", 4.28, 0.79, 12.9], ["Ru", 1.58, 4.27, 11.58], ["Ru", 6.32, 2.12, 11.42], ["Ru", 4.52, 4.35, 15.96], ["Ru", 2.8, 6.86, 6.19], ["Ru", 1.35, 9.86, 11.53], ["Ru", 8.98, 3.33, 8.35], ["Ru", 7.58, 4.64, 11.57], ["Ru", 4.53, 9.61, 6.33], ["Ru", 4.05, 9.69, 11.1], ["Ru", 6.01, 8.8, 12.77], ["Ru", 2.84, 12.39, 6.45], ["Ru", 4.74, 11.48, 8.44], ["Ru", 2.89, 12.28, 11.51], ["Ru", 3.14, 12.25, 16.03], ["Ru", 9.19, 9.02, 3.23], ["Ru", 10.41, 4.53, 11.11], ["Ru", 6.22, 8.72, 3.53], ["Ru", 10.78, 6.28, 8.39], ["Ru", 7.52, 9.7, 6.26], ["Ru", 4.54, 14.8, 6.14], ["Ru", 1.51, 0.63, 13.3], ["Ta", 0.02, 1.73, 1.24], ["Ta", -1.57, 4.33, 6.14], ["Ta", 0.03, 3.52, 8.51], ["Ta", -1.42, 4.38, 11.0], ["Ta", 0.07, 3.45, 13.46], ["Ta", -1.52, 4.37, 15.85], ["Ta", 0.01, 3.49, 18.26], ["Ta", -2.99, 7.01, 11.0], ["Ta", -1.52, 6.13, 13.4], ["Ta", 6.01, -1.8, 8.44], ["Ta", -4.51, 9.63, 10.97], ["Ta", 4.5, 0.82, 3.64], ["Ta", 4.59, -0.81, 11.01], ["Ta", -0.06, 3.52, 3.65], ["Ta", 3.03, 1.68, 6.1], ["Ta", 4.54, 0.86, 8.49], ["Ta", 3.06, 1.85, 11.0], ["Ta", 3.05, 1.68, 15.86], ["Ta", -1.51, 6.15, 8.48], ["Ta", 1.54, 4.35, 6.15], ["Ta", 3.01, 3.52, 8.5], ["Ta", 3.05, 3.5, 13.49], ["Ta", 1.56, 4.41, 15.9], ["Ta", -2.98, 8.77, 8.51], ["Ta", -0.03, 6.99, 6.12], ["Ta", 1.6, 6.08, 8.45], ["Ta", 0.1, 6.98, 10.94], ["Ta", 1.51, 6.16, 13.34], ["Ta", -0.04, 7.0, 15.87], ["Ta", 1.51, 6.14, 18.32], ["Ta", -1.44, 9.64, 10.99], ["Ta", 0.11, 8.83, 13.37], ["Ta", 6.02, 1.72, 6.1], ["Ta", 7.54, 0.85, 8.48], ["Ta", 4.52, 4.42, 1.26], ["Ta", 6.05, 3.54, 3.67], ["Ta", 7.53, -0.82, 10.99], ["Ta", 2.98, 3.4, 3.57], ["Ta", 1.4, 6.1, 3.63], ["Ta", 4.49, 4.44, 6.1], ["Ta", 6.07, 3.44, 8.5], ["Ta", 4.58, 4.41, 10.94], ["Ta", 5.95, 3.49, 13.42], ["Ta", 0.07, 8.8, 8.51], ["Ta", 4.62, 6.11, 8.42], ["Ta", 3.01, 6.98, 10.94], ["Ta", 4.6, 6.18, 13.44], ["Ta", 3.0, 6.94, 15.95], ["Ta", -1.5, 11.42, 8.52], ["Ta", 1.62, 9.64, 6.09], ["Ta", 3.19, 8.75, 8.42], ["Ta", 3.19, 8.71, 13.34], ["Ta", 1.56, 9.7, 15.9], ["Ta", 3.0, 8.79, 18.27], ["Ta", 0.09, 12.24, 11.01], ["Ta", 1.6, 11.44, 13.51], ["Ta", 6.0, 7.04, 1.27], ["Ta", 7.5, 6.32, 3.61], ["Ta", 9.0, 1.89, 10.97], ["Ta", 4.49, 6.15, 3.63], ["Ta", 7.57, 4.44, 6.12], ["Ta", 3.03, 8.65, 3.63], ["Ta", 5.91, 7.19, 6.09], ["Ta", 7.71, 5.98, 8.56], ["Ta", 6.06, 7.0, 10.95], ["Ta", 7.62, 6.18, 13.44], ["Ta", 6.07, 6.97, 15.93], ["Ta", 1.67, 11.39, 8.56], ["Ta", 6.13, 8.81, 8.5], ["Ta", 4.55, 9.63, 15.89], ["Ta", -0.04, 14.07, 8.55], ["Ta", 4.61, 11.28, 13.38], ["Ta", 11.88, 3.64, 8.47], ["Ta", 1.53, 14.84, 10.96], ["Ta", 3.01, 14.05, 13.42], ["Ta", 7.49, 9.53, 1.32], ["Ta", 9.07, 7.07, 6.16], ["Ta", 9.14, 6.91, 10.99], ["Ta", 4.55, 11.15, 3.59], ["Ta", 9.1, 8.72, 8.53], ["Ta", 7.57, 9.56, 11.04], ["Ta", 9.12, 8.69, 13.5], ["Ta", 7.58, 9.58, 15.95], ["Ta", 3.14, 13.93, 8.47], ["Ta", 5.87, 12.09, 6.17], ["Ta", 7.62, 11.38, 8.51], ["Ta", 5.97, 12.17, 10.92], ["Ta", 7.57, 11.28, 13.38], ["Ta", 6.05, 12.27, 15.92], ["Ta", 7.55, 11.37, 18.31], ["Ta", -3.0, 3.5, 8.5], ["Ta", 4.55, 14.84, 11.05], ["Ta", 6.11, 13.92, 13.28], ["Ta", 12.14, 6.94, 6.14], ["Ta", 13.6, 6.13, 8.51], ["Ta", -6.07, 6.98, 11.01], ["Ta", -4.54, 6.14, 13.45], ["Ta", 12.09, 6.98, 11.01], ["Ta", 7.6, 11.27, 3.64], ["Ta", 1.49, -0.86, 6.08], ["Ta", 3.03, -1.75, 8.48], ["Ta", 1.5, -0.76, 11.08], ["Ta", 3.03, -1.73, 13.42], ["Ta", -0.03, 1.69, 6.1], ["Ta", 1.53, 0.85, 8.46], ["Ta", 0.04, 1.82, 11.0], ["Ta", 0.05, 1.68, 15.89], ["Ta", -4.53, 6.08, 8.5]]}, "run_times": ["relaxations with the learned potential PET-MAD, and not DFT, 4 runs (198 atoms): 35 to 91 s each on 4 vCPUs (AMD EPYC, Intel Xeon).", "PBEsol relaxation, in VASP, 11 runs (198 atoms): 1,349 to 5,508 s each on 32 vCPUs (AMD EPYC, Intel Xeon).", "r²SCAN single point with optical matrix elements, in VASP, 6 runs (198 atoms): 1,182 to 2,827 s each on 32 vCPUs (AMD EPYC, Intel Xeon).", "PBEsol single point with optical matrix elements, in VASP, 6 runs (198 atoms): 949 to 2,263 s each on 32 vCPUs (AMD EPYC, Intel Xeon).", "LDA single point with optical matrix elements, in VASP, 6 runs (198 atoms): 1,019 to 2,642 s each on 32 vCPUs (AMD EPYC)."]}